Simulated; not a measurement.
{"formula": "La15Ni8O32", "space_group": "Cm", "property": "Bader charges", "method": {"name": "r²SCAN+U (U = 2.4 eV on Ni), with Bader's analysis of the density", "program": "our DFT code", "known_error": "In our tests on over 100 crystals, our DFT code's and VASP's mean charges of an element differed by 0.01 e in the median, and by about 0.3 e at most, in perchlorates, where our DFT code's match a calculation with all the electrons."}, "notes": ["Sites are numbered by element in the order of the structure's list, and are given only where an element's atoms differ by 0.05 e or more.", "A Bader charge is not an oxidation state: in a salt it's usually smaller, and in an alloy it also counts how the atoms share the space.", "Our own script averages the atoms' charges, and gives any maximum of the density on a bond between two like atoms of a non-metal or metalloid to those atoms.", "Electrons between the atoms, as in an electride, count as an atom's unless the density has a maximum there.", "The remaining notes are on the crystal's structure and ground state.", "r²SCAN+U can choose the wrong magnetic order, or give one to a crystal that really has none."], "caution": "The crystal's structure or ground state is in some doubt; see the notes after the results.", "values": {"mean_charges_e": {"La": 2.11, "Ni": 1.35, "O": -1.33}, "charges_of_unlike_sites_e": {"O1": -1.39, "O2": -1.38, "O3": -1.36, "O4": -1.33, "O5": -1.37, "O6": -1.38, "O7": -1.38, "O8": -1.38, "O9": -1.38, "O10": -1.29, "O11": -1.27, "O12": -1.29, "O13": -1.29, "O14": -1.38, "O15": -1.39, "O16": -1.27, "O17": -1.29, "O18": -1.26, "O19": -1.28, "O20": -1.36}, "mean_basin_volumes_Å3": {"La": 18.0, "Ni": 7.8, "O": 12.8}}, "structure": {"cell": {"a": 20.626, "b": 10.826, "c": 6.897, "beta": 104.82}, "sites": [["La", "2a", 0, 0, 0], ["La", "2a", 0.0684, 0, 0.5785], ["La", "2a", 0.2479, 0, 0.4948], ["La", "2a", 0.3247, 0, 0.0874], ["La", "2a", 0.5636, 0, 0.5947], ["La", "2a", 0.7496, 0, 0.5021], ["La", "2a", 0.8202, 0, 0.0833], ["La", "4b", 0.121, 0.2608, 0.2401], ["La", "4b", 0.195, 0.248, 0.8318], ["La", "4b", 0.3794, 0.2437, 0.7522], ["La", "4b", 0.4451, 0.2453, 0.3267], ["Ni", "2a", 0.1588, 0, 0.0409], ["Ni", "2a", 0.408, 0, 0.5485], ["Ni", "2a", 0.6591, 0, 0.0424], ["Ni", "2a", 0.9095, 0, 0.5417], ["Ni", "4b", 0.0334, 0.252, 0.7974], ["Ni", "4b", 0.2834, 0.2499, 0.296], ["O", "2a", 0.1146, 0, 0.2966], ["O", "2a", 0.1984, 0, 0.7673], ["O", "2a", 0.3523, 0, 0.779], ["O", "2a", 0.4442, 0, 0.294], ["O", "2a", 0.6286, 0, 0.334], ["O", "2a", 0.712, 0, 0.7934], ["O", "2a", 0.8687, 0, 0.8077], ["O", "2a", 0.9516, 0, 0.2799], ["O", "4b", 0.0759, 0.25, 0.5149], ["O", "4b", 0.0977, 0.1259, 0.908], ["O", "4b", 0.1032, 0.3697, 0.9012], ["O", "4b", 0.2224, 0.1262, 0.1606], ["O", "4b", 0.2239, 0.3746, 0.1631], ["O", "4b", 0.2385, 0.2511, 0.5474], ["O", "4b", 0.3316, 0.2465, 0.0298], ["O", "4b", 0.3447, 0.1259, 0.4196], ["O", "4b", 0.3472, 0.3726, 0.4187], ["O", "4b", 0.4705, 0.1311, 0.6513], ["O", "4b", 0.473, 0.3744, 0.6612], ["O", "4b", 0.4922, 0.2715, 0.0519]], "relaxed_in": "r²SCAN+U (U = 2.4 eV on Ni)", "starting_structure": "a calculated one from the Materials Project"}, "ground_state": {"method": "r²SCAN+U", "program": "our DFT code", "energy_above_hull_meV_per_atom": 24, "magnetic_order": "ferromagnetic", "kind_of_order_is_decided_in_this_method": false}, "notes_on_the_results": {"notes": ["The remaining notes are on the crystal's structure and ground state.", "The magnetic order is undecided, since the lowest states are too close to rank with confidence.", "The ground state's Fermi level lies about 1.6 eV below a gap of about 0.3 eV, with 3 holes between them for every 55 atoms.", "The crystal comes out as a metal with its U, which suits insulators: a U favours moments, and an order of charges or orbitals that would open a gap can be missed."]}, "run_times": {"this_property": ["Our DFT code, r²SCAN+U single point with Bader charges (55 atoms, 135 k-points, spin-polarised): 6.3 min on 32 vCPUs (AMD EPYC)."]}}